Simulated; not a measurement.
{"formula": "Si", "space_group": "Fd-3m", "property": "point defect", "of": {"defect": "interstitial Au"}, "method": {"name": "HSE06 supercell at one k-point, with the atoms relaxed from where r²SCAN left them after a search in PBEsol, and corrected for its size, with r²SCAN's changes of energy in a larger supercell of 128 atoms", "program": "VASP 6.6.1, with our DFT code for the band gap and the permittivities, and pydefect 0.10.1 for the correction", "known_error": "Twelve levels of V to Ni in five semiconductors, none an oxide or halide, lay 0.2 eV too near the valence band on average and up to 0.75; those tests had no larger supercell, no relaxation in the hybrid and no 4d or 5d guest. This method failed a later check on impurities of many sorts, though it would have passed without the cases in Ge. It missed 11 of 52 measured levels, and we allowed at most a fifth. With each missed one put at a band edge, it was off by 17% of the gap on average, and a guess of mid-gap by 24%. That leaves out 54 more, which it hadn't settled or hadn't been run for. Of the 33 in hosts other than Ge it missed 2, and was off by 9%, against that guess's 24%."}, "notes": ["Charges from +3 to −1 were calculated, in a supercell of 54 atoms whose images lie 11.5 Å apart. There, at one mean-value k-point, away from Γ, VASP relaxed ten defect structures with PBEsol, and then, with r²SCAN, the best at each charge that the defect held. A relaxation stops, often at its first step in the second functional, once it is predicted to gain under 4 meV more in the first or 8 meV in the second, and that gain is counted. One that runs out of steps may have up to 50 meV left. The size correction (after Kumagai and Oba) uses a static permittivity of 11.7.", "Where Au has a partly filled d or f shell, its levels are less sure, since its starting structures and spins come from semilocal functionals, and a hybrid too can misplace such a shell.", "Each charge's spin was chosen at a k-point that splits degenerate levels, and in PBEsol unless another came close there, so a higher one may be the true one. Only its likeliest places were calculated, so a lower one may have been missed. Only the nearest neighbours are listed, so longer bonds may be left out.", "Spin–orbit coupling is left out, though it is strong in the 5d shell of Au, so any level or spin that involves that shell is less sure."], "caution": "Some of these results are doubtful; see the notes after them.", "values": {"host_band_gap_eV": 1.15}, "structure": {"origin_choice": 2, "cell": {"a": 5.444}, "sites": [["Si", "8a", 0.125, 0.125, 0.125]], "relaxed_in": "r²SCAN", "starting_structure": "a measured one from the Crystallography Open Database"}, "ground_state": {"method": "r²SCAN", "program": "our DFT code", "energy_above_hull_meV_per_atom": 0, "magnetic_order": "none"}, "notes_on_the_results": {"notes": ["VASP then relaxed the perfect cell and five of the defect's structures in HSE06, on the same lattice. The perfect cell's atoms hardly moved. The valence-band top is the perfect cell's highest level, moved by r²SCAN's step from its k-point to the true top, and the gap of 1.1 eV is HSE06's by our DFT code.", "A carrier is widely spread in the hybrid. In so small a cell its exchange with itself and the size correction then make its level too deep, so that isn't settled.", "With r²SCAN, VASP also relaxed the states that are stable or nearly so in a larger supercell, of 128 atoms whose images lie 15.4 Å apart, and corrected them likewise. That changed their energies by +0.01 eV at +1, −0.04 eV at 0 and −0.13 eV at −1. HSE06 wasn't run in that cell, and its energies at those charges are given the same changes.", "As the Fermi level rises through the gap, the defect's charge goes from +1 to 0. (+1/0) isn't settled, and came out 0.95 eV above the valence-band top and 0.19 eV below the conduction-band bottom. No negative state was found to be stable in the gap (though the crossing (0/−1) lies only 0.12 eV inside the conduction band).", "Counting from the valence-band top, the study from r²SCAN's energies, in the same gap, has (+1/0) at 0.90 eV.", "At a charge of +1, it has 9 Si at 2.44 to 2.83 Å. At a charge of 0, with one unpaired electron and 36% of the atoms' spin on one Au, it has 10 Si at 2.45 to 2.93 Å.", "At a charge of +3 it can rearrange, but the best such structure that was found misses being stable by 0.52 eV where it comes nearest: it has 6 Si at 2.43 to 2.47 Å.", "The defect's own relaxation in HSE06 gained 0.02 eV at +3, 0.01 eV at +2, 0.01 eV at +1, 0.00 eV at 0 and 0.00 eV at −1. At a charge of 0 a carrier has a wide orbital, which in so small a cell gains up to 0.12 eV too much by exchange with itself, so it may be bound that much less.", "The following capture's numbers are only for information, and aren't settled, since its level isn't. At a charge of 0 the defect can capture a hole from the valence-band top, which frees 0.95 eV. The atoms then move, by 1.0 amu^½ Å in mass-weighted distance, and give 0.04 eV to phonons, so the emission peaks at 0.92 eV. They relax too little within the cell for the phonons' energy to be told from noise, but by a classical estimate the band is 0.10 eV wide at half its height at 300 K. As it came, that energy is 46 meV, for a Huang–Rhys factor of 0.8, which is only for information. The two states' parabolas cross 5.9 eV up, which is the classical barrier to capture without light. Any error in HSE06's gap passes into these energies.", "The functionals r²SCAN, HSE06 and DD-RSH-CAM agree that this defect can turn positive (a donor level), and that it is stable at a charge of +1 and 0. A level counts here however deep it is, and needn't dope the crystal. No level has a value in two of them. These results aren't independent: each hybrid starts from r²SCAN's structures and spins and tries no other charge, and r²SCAN takes HSE06's band edges.", "Across a series of dopants between the atoms in this crystal, r²SCAN, HSE06 and DD-RSH-CAM mostly agree on the trend of the levels that all three give as values. Among 7 dopants, 17 pairs of those levels have the same charges and lie at least 5% of the gap apart in some functional, and all three put 15 of these pairs in the same order. That leaves out any level that one of them doesn't settle, on which they may agree less. On whether a dopant can turn positive, negative, both or neither anywhere in the gap, they agree for 14 of the 14 whose stable charges all three give.", "The remaining notes are on the crystal's structure and ground state.", "At its size, the gap in r²SCAN is typically 20 to 40% too narrow, by our tests, and can be under half the real one."]}, "run_times": {"this_property": ["Our DFT code, r²SCAN single point (2 atoms, 6×6×6 k-mesh): 5 s on 4 vCPUs (Intel Xeon).", "Our DFT code, HSE06 single point with band energies (2 atoms, 7×7×7 k-mesh, bands at 3 k-points): 4 s on 16 vCPUs (Intel Xeon).", "Our DFT code, r²SCAN single point with band energies (2 atoms, 432 k-points, bands at 4 k-points): 5 s on 4 vCPUs (Intel Xeon).", "Our DFT code, r²SCAN DFPT Γ-point phonons, permittivity and Born charges with their ground state (2 atoms, 7×7×7 k-mesh, 12×12×12 k-mesh for the density and further k-points of its own for the field's response): 14 s on 4 vCPUs (Intel Xeon).", "pydefect, finite-size charge corrections, 20 runs: 2 to 4 s each on 4 vCPUs (AMD EPYC), summing to 50 s.", "Its runs, timed or not, include those on the perfect crystal, and the semilocal search for the defect's structures."]}}